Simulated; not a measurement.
{"material": "amorphous In₂O₃", "defect": "H in place of O", "method": "These results are calculated by density functional theory, in the hybrid HSE06 unless a key names another functional. The film is modelled by 6 periodic cells, with no surface, which were chosen from 8 for a low energy and a wide gap. First the learned potential PET-MAD-S 1.6 quenched them from the melt at about 60 K/ps, with springs to keep hot anions from pairing. r²SCAN then aged each by keeping whichever of over 100 local disturbances lowered it, and r²SCAN+rVV10 relaxed it to zero stress. Plain r²SCAN then relaxed its atoms once more. Each site is a random O atom of a cell. The film only relaxes about the defect, and isn't melted or annealed with it, so an impurity that was there during growth may be bonded otherwise. Our plane-wave PAW DFT code relaxed each charge at fixed volume and spin, first in r²SCAN (500 eV) from distorted starts and from the neighbouring charges' structures, and then in HSE06 (450 eV) from the best of those, at the k-point (¼, ¼, ¼), with Γ too for the band edges. Spin–orbit coupling and zero-point motion are left out. Charged cells have Kumagai and Oba's correction, and vertical levels that of Gake et al., both in our own code, with the film's dielectric constants from perturbation theory in r²SCAN, at Γ in one to three of its cells.", "known_error": "In our tests, mostly on vacancies, H and main-group guests in oxides and nitrides, a site's thermodynamic level in HSE06 moved by 0.05 eV in VASP at the same structures (root mean square), by 0.2 in a cell four times as large, and by 0.2 with 60% more starts, which moved a mean of six sites by 0.1. Most hardly moved, and a few by 1 eV or more. Those starts moved HSE06's vertical levels by 0.4 eV, and formation energies in both HSE06 and r²SCAN by 0.2, apart from two sites in Si₃N₄. Where we compared them, HSE06's gaps of such cells lay from about 1.5 eV under measured ones (SiO₂ and AlN) to about 1 over (Nb₂O₅), so whether a level near an edge is in a real film's gap isn't settled.", "check_against_measurements": "In HSE06, eleven vertical levels in amorphous oxides were 0.9 eV from measured absorption, photoemission and detrapping energies (root mean square), which misses our bar of 0.6, though an absorption also has the attraction that these leave out. The error in a change was 1.2 eV, against 2.1 for predicting none. HSE06's thermodynamic levels in two silicate glasses failed against redox potentials in melts: under 80% of pairs were in order, and changes were worse than predicting none. A melt compensates each charge and these cells don't, and the errors follow the defect's charge, by about 1 eV for each unit.", "definitions": "A level is the Fermi level at which two relaxed charges are equal in energy, whatever barrier lies between them. A vertical level keeps the atoms of its first charge, and has no attraction between electron and hole. Each method's edges are its own highest filled and lowest empty levels of the same cell with nothing added. They can be tail states, and they and the film's own traps can lie on the miscoordinated atoms that a fast quench leaves. U is the level at which a charge gains an electron less that at which it loses one. It is given only at sites where every carrier is on or beside the defect, so its mean needn't be the difference of the mean levels. A carrier counts as spread if under about half of it lies in a sphere of 15 atoms' volume. So small a cell can't hold a shallow, hydrogen-like state. A state with no unpaired electron is spin-restricted. Each method has its own state of each charge, which is the lowest that it found, except that one with a spread carrier has to be 0.7 eV lower to count, and one with a carrier trapped elsewhere 0.5 eV. Charges that weren't tried can be lower, as the film itself can trap further carriers. A bond is any contact within 0.45 Å of the covalent radii's sum that no third atom bridges at over 80°. Formation energies have the Fermi level at the method's own valence edge, and exchange atoms with H₂ molecules and O₂ molecules. They leave out what the glass itself gained, where undoing the defect shows a gain. An atom's spin or share is that in its Voronoi cell.", "charges_tried": ["+1", "0", "−1"], "site": "4 of 6", "place_angstrom": [1.46, 8.16, 10.7], "bonds_of_the_O_that_was_there_in_r2scan": "In at 2.10, In at 2.17, In at 2.23, In at 2.27 Å", "the_host_cells_atoms_by_number_of_bonds_in_r2scan": {"In": {"5": 16, "6": 25, "7": 1}, "O": {"3": 15, "4": 48}}, "structure_before_relaxing_made_from_the_r2scan_host": {"lattice_angstrom": [[11.065, -0.025, -0.082], [-0.024, 11.405, -0.085], [-0.082, -0.088, 11.053]], "positions_angstrom": {"In1": [8.84, 1.53, 5.08], "In2": [5.05, 3.74, 8.71], "In3": [10.46, 8.5, 9.75], "In4": [7.04, 4.01, 0.15], "In5": [0.55, 2.25, 2.66], "In6": [8.77, 4.31, 2.78], "In7": [9.03, 1.55, -0.04], "In8": [5.13, 9.48, 7.34], "In9": [0.95, 8.67, 1.76], "In10": [2.78, 7.56, 5.02], "In11": [10.3, 5.1, -0.12], "In12": [3.5, 0.3, 2.47], "In13": [4.04, 6.33, 2.35], "In14": [6.45, 11.08, 4.79], "In15": [0.79, 10.84, 4.86], "In16": [10.57, 0.5, 8.07], "In17": [8.68, 9.42, 6.64], "In18": [0.68, 5.56, 2.95], "In19": [6.05, 3.69, 5.42], "In20": [9.14, 5.66, 5.47], "In21": [1.12, 0.3, 11.08], "In22": [3.44, 1.23, 5.98], "In23": [7.94, 6.73, 8.48], "In24": [7.13, 9.77, 10.16], "In25": [9.36, 10.49, 2.14], "In26": [3.61, 3.4, 1.03], "In27": [8.83, 3.24, 8.22], "In28": [1.51, 9.59, 7.67], "In29": [0.26, 3.2, 5.63], "In30": [6.09, 9.17, 1.9], "In31": [4.16, 6.69, 7.74], "In32": [2.34, 1.89, 8.66], "In33": [6.37, 7.32, 4.93], "In34": [6.74, 1.19, 2.37], "In35": [3.03, 4.42, 5.59], "In36": [4.85, 0.81, 10.42], "In37": [8.91, 7.4, 1.44], "In38": [6.61, 1.07, 7.85], "In39": [2.28, 6.29, -0.33], "In40": [5.52, 6.6, 10.56], "In41": [0.46, 5.95, 7.73], "In42": [3.27, 9.35, 10.58], "O43": [2.46, 5.11, 1.43], "O44": [6.79, 9.26, 5.71], "O45": [5.92, 10.83, 8.83], "O46": [1.77, 0.32, 7.19], "O47": [2.2, 1.81, 1.49], "O48": [3.85, 5.66, 9.51], "O49": [8.24, 0.14, 3.56], "O50": [5.25, 4.88, 1.05], "O51": [11.07, 9.81, 3.15], "O52": [3.38, 8.84, 8.47], "O53": [11.06, 6.64, 1.18], "O54": [1.44, 3.82, 3.94], "O55": [8.21, 5.45, 1.16], "O56": [10.47, 10.43, 6.42], "O57": [7.01, 3.02, 7.22], "O58": [8.24, 7.32, 6.39], "O59": [6.63, 5.13, 9.47], "O60": [3.58, 2.87, 10.08], "O61": [9.71, 6.15, 3.46], "O62": [7.8, 11.31, 0.62], "O63": [2.48, 11.9, 4.15], "O64": [3.86, 5.81, 4.33], "O65": [0.76, 5.15, 9.63], "O66": [1.99, 7.34, 3.07], "O67": [10.56, 0.79, 1.21], "O68": [7.02, 8.07, 0.27], "O69": [0.31, 10.41, 9.38], "O70": [11.19, 5.28, 5.73], "O71": [10.65, 3.9, 1.74], "O72": [10.04, 2.18, 6.87], "O73": [2.97, 0.06, 9.98], "O74": [0.15, 7.96, 7.95], "O75": [4.93, 11.21, 6.18], "O76": [8.68, 1.02, 8.98], "O77": [7.92, 2.69, 1.58], "O78": [5.33, 7.76, 3.17], "O79": [5.12, 10.16, 11.28], "O80": [4.01, 7.57, 0.57], "O81": [4.88, 1.68, 1.44], "O82": [0.49, 1.75, 9.63], "O83": [9.27, 5.19, 7.66], "O84": [5.41, 10.93, 2.96], "O85": [4.22, 2.85, 4.88], "O86": [8.98, 3.46, 10.27], "O87": [7.91, 0.17, 6.43], "O88": [4.85, 4.81, 6.9], "O89": [4.44, 1.85, 7.85], "O90": [9.27, 6.75, 10.09], "O91": [8.03, 8.84, 2.69], "O92": [10.06, 9.13, 0.68], "O93": [2.37, 6.24, 6.73], "O94": [9.25, 3.55, 4.64], "O95": [10.9, 1.33, 4.36], "O96": [4.63, 7.86, 6.05], "O97": [5.95, 7.7, 8.6], "O98": [6.3, 2.27, 9.95], "O99": [6.77, 1.96, 4.41], "O100": [7.1, 5.35, 4.65], "O101": [8.53, 9.07, 8.74], "O102": [2.01, 3.03, 6.82], "O103": [2.29, 10.34, 1.26], "O104": [1.96, 9.29, 5.66], "H105": [1.46, 8.16, 10.7]}}, "gap_in_hse06_ev": 2.11, "gap_in_r2scan_ev": 1.12, "levels": [{"charges": "+1/0", "above_valence_edge_in_hse06_ev": null, "below_conduction_edge_in_hse06_ev": null, "notes_on_hse06": ["Here there is no value, as a carrier is spread over the cell at charge 0."]}, {"charges": "0/−1", "above_valence_edge_in_hse06_ev": null, "below_conduction_edge_in_hse06_ev": null, "notes_on_hse06": ["Here there is no value, as a carrier is spread over the cell at charge 0 and −1."]}], "states_in_hse06": [{"charge": "+1", "unpaired_electrons": 0, "lowest_of_the_charges_tried_at_fermi_levels": "throughout the gap", "formation_energy_in_hse06_ev": 0.62, "formation_energy_in_r2scan_ev": 1.64, "correction_included_in_hse06_ev": 0.06, "bonds_of_the_added_H": "In at 2.00, In at 2.03 Å", "unpaired_electrons_tried_in_either_method": [0], "starts": {"HSE06": 1, "r²SCAN": 6}, "largest_force_ev_per_angstrom": 0.008, "relaxed_positions_of_atoms_that_moved_over_0.15_angstrom": {"In3": [10.31, 8.57, 9.72], "In6": [8.9, 4.28, 2.73], "In9": [0.93, 8.68, 1.96], "O53": [11.46, 6.63, 0.97], "O61": [9.81, 6.15, 3.35], "O74": [0.24, 7.95, 8.12], "O92": [10.18, 9.03, 0.74], "H105": [1.68, 8.13, 10.47]}}, {"charge": "0", "unpaired_electrons": 1, "carriers": "some spread over the cell", "bonds_of_the_added_H": "In at 1.99, In at 2.03 Å", "atoms_with_most_spin": [{"atom": "In12", "spin": 0.02, "from_the_added_atom_angstrom": 4.9, "bonds": "O at 2.04, O at 2.15, O at 2.19, O at 2.20, O at 2.23 Å"}], "unpaired_electrons_tried_in_either_method": [1], "starts": {"HSE06": 3, "r²SCAN": 10}, "largest_force_ev_per_angstrom": 0.013, "relaxed_positions_of_atoms_that_moved_over_0.15_angstrom": {"In3": [10.31, 8.57, 9.73], "In6": [8.9, 4.28, 2.73], "In9": [0.92, 8.68, 1.96], "O53": [11.47, 6.63, 0.97], "O61": [9.82, 6.16, 3.34], "O74": [0.23, 7.95, 8.11], "O75": [4.8, 11.14, 6.08], "O92": [10.18, 9.03, 0.74], "H105": [1.68, 8.12, 10.43]}}, {"charge": "−1", "unpaired_electrons": 0, "carriers": "some spread over the cell", "bonds_of_the_added_H": "In at 1.97, In at 2.03 Å", "unpaired_electrons_tried_in_either_method": [0, 2], "starts": {"HSE06": 1, "r²SCAN": 17}, "largest_force_ev_per_angstrom": 0.04, "relaxed_positions_of_atoms_that_moved_over_0.15_angstrom": {"In3": [10.31, 8.57, 9.72], "In6": [8.9, 4.27, 2.72], "In9": [0.92, 8.68, 1.96], "In38": [6.72, 1.1, 7.96], "O53": [11.48, 6.64, 0.96], "O61": [9.82, 6.17, 3.32], "O74": [0.23, 7.95, 8.11], "O75": [4.76, 11.11, 6.05], "O92": [10.17, 9.03, 0.74], "H105": [1.7, 8.1, 10.41]}}]}